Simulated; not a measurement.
{"material": "amorphous Al₇₃Y₁₇Sc₁₀ oxynitride with 36% N", "family": "amorphous high-κ oxides", "design": {"base": "Al", "second": "Y", "second_percent": 17, "third": "Sc", "third_percent": 10, "fourth": null, "fourth_percent": 0, "nitrogen": 36}, "nominal_atomic_percent": {"Al": 32.14, "N": 20.15, "O": 35.82, "Sc": 4.4, "Y": 7.49}, "method": "One cell of this glass, which learned potentials quenched from the melt and DFT then relaxed. One cell's values scatter about the glass's. Springs kept the hot anions from pairing. So fast a quench leaves more disorder than a real glass has, and the composition may really crystallise or unmix. VASP then calculated the cells in r²SCAN+rVV10 at one k-point, without spin. A cell counts as relaxed if no force is over 0.15 eV/Å. A learned potential proposes how the ions follow a strain or a field, and directions in which it slides are pinned. That can leave one cell's modulus a fifth too high. The moduli are Voigt's averages, an upper bound. Neighbours are counted within 1.32 times the cation's usual distance to its three nearest anions, and their means are over the cations. The mean bond length averages each kind of bond's median. The formation energy is from the elements' crystals and molecules, whose runs had their own cutoff and k-meshes, with no correction. The electrons' responses are plain r²SCAN's. The spectrum is of independent electrons on a finer mesh, with the empty bands raised by HSE06's shift. Tauc's line is fitted where α is 30,000 to 200,000 per cm, and no gap is given where it ends well below the cells' lowest transitions. The index is at 633 nm, from ε∞ in a finite field, with that spectrum's dispersion.", "check_against_measurements": {"summary": "Against measurements on dense films and bulk glasses of oxides and oxynitrides, this method's mean error, and its root-mean-square error in a change, were: density 1% low and 5% (45 cases); Young's modulus 18% low and 21% (29 cases); index 1% high and 3% (34 cases); dielectric constant κ 3% low and 37% (76 cases); Tauc gap 13% low and 23% (31 cases, and 1 with no value). Over amorphous materials of all sorts, they were 1% high and 2% for 50 bond lengths, and 1% high and 13% for 53 coordination numbers. No formation energy or thermal conductivity was compared.", "properties": {"density": {"bar": "met", "least_change_taken_as_resolved": "12%"}, "Young's modulus": {"bar": "missed, with an error in a change of 21% (23% among films), against a bar of 11% and 64% for predicting no change", "least_change_taken_as_resolved": "26%"}, "refractive index": {"bar": "missed, with an error in a change of 4.1% among films, against a bar of 3.5% and 19% for predicting no change", "least_change_taken_as_resolved": "7%"}, "dielectric constant κ": {"bar": "missed, with an error in a change of 37% (45% among films), against a bar of 15% and 90% for predicting no change", "least_change_taken_as_resolved": "57%"}, "Tauc gap": {"bar": "missed, with an error in a change of 23%, against a bar of 9% and 39% for predicting no change", "least_change_taken_as_resolved": "26%"}, "mean bond length": {"bar": "missed, with an error in a change of 2.7% among films, against a bar of 2% and 22% for predicting no change", "least_change_taken_as_resolved": "4%"}, "mean coordination number": {"bar": "missed, with an error in a change of 13% (15% among films), against a bar of 10% and 69% for predicting no change", "least_change_taken_as_resolved": "17%"}}}, "atoms_in_the_cell": {"Al": 32, "N": 20, "O": 36, "Sc": 5, "Y": 7}, "density_g_per_cm3": 3.603, "youngs_modulus_gpa": 155.492, "mean_coordination": 4.773, "mean_bond_length_angstrom": 2.003, "formation_energy_ev_per_atom": -2.64, "static_dielectric_constant": 12.634, "refractive_index": 1.97, "tauc_gap_ev": 4.035, "bulk_modulus_gpa": 134.048, "shear_modulus_gpa": 59.499, "electronic_dielectric_constant": 3.759, "hse06_gap_between_levels_at_gamma_ev": 4.215, "failures": [], "structure_from_the_learned_potential": {"cubic_cell_side_angstrom": 10.582, "positions_angstrom": {"Al": [[4.974, 6.119, 2.465], [6.798, 7.851, 0.55], [9.029, 8.095, 5.557], [9.746, 9.48, 9.403], [6.761, 9.992, 9.441], [5.952, 1.573, 4.157], [7.235, 7.544, 3.734], [4.184, 4.654, 7.402], [1.369, 1.858, 4.728], [7.54, 2.427, 9.956], [3.602, 6.704, 5.339], [5.749, 9.079, 5.866], [9.01, 5.506, 4.311], [7.334, 3.4, 6.524], [6.927, 4.975, 9.653], [9.438, 5.623, 7.112], [9.206, 6.604, 9.939], [1.516, 5.892, 0.684], [5.735, 9.673, 2.668], [7.651, 4.957, 1.682], [2.851, 2.404, 9.121], [0.92, 4.467, 9.246], [10.525, 10.437, 6.519], [2.067, 9.97, 8.787], [4.053, 4.852, 10.221], [2.63, 9.607, 5.73], [1.411, 4.575, 5.954], [0.924, 8.942, 0.834], [2.779, 0.273, 2.678], [8.72, 9.512, 1.493], [0.183, 4.08, 3.112], [7.936, 10.539, 6.881]], "N": [[6.242, 1.134, 9.686], [6.872, 3.669, 0.574], [4.234, 10.212, 1.797], [7.691, 6.27, 0.338], [9.044, 9.918, 5.483], [2.987, 8.416, 9.169], [8.168, 9.254, 10.338], [6.697, 5.809, 3.128], [0.116, 1.592, 5.973], [9.122, 7.286, 3.923], [0.728, 10.225, 10.116], [1.97, 7.509, 1.365], [5.252, 5.552, 8.887], [0.26, 4.531, 7.527], [1.389, 9.524, 7.073], [2.768, 5.664, 6.576], [6.523, 9.626, 7.615], [2.377, 5.404, 9.712], [8.25, 4.943, 5.894], [5.686, 4.306, 6.368]], "O": [[9.258, 0.447, 2.124], [4.089, 5.669, 3.952], [2.597, 1.938, 2.049], [10.444, 5.371, 10.429], [7.662, 3.615, 8.513], [9.228, 1.971, 10.108], [4.972, 7.302, 6.357], [4.868, 2.789, 3.436], [0.218, 2.328, 3.293], [1.31, 9.985, 2.291], [2.497, 0.425, 4.511], [1.409, 4.69, 2.05], [1.143, 2.703, 9.492], [9.092, 4.532, 2.744], [7.84, 1.727, 6.896], [3.921, 3.064, 10.315], [7.258, 8.707, 2.176], [7.285, 7.717, 5.698], [6.548, 0.678, 2.8], [0.24, 5.104, 4.587], [9.417, 10.522, 7.996], [10.015, 8.34, 1.551], [8.277, 6.137, 8.399], [10.347, 7.792, 9.306], [3.581, 3.006, 7.654], [5.626, 8.702, 10.03], [2.533, 8.06, 4.808], [10.138, 7.179, 6.589], [4.135, 9.65, 6.628], [3.204, 0.722, 8.859], [7.234, 2.732, 4.603], [4.16, 4.962, 1.441], [2.189, 3.416, 4.753], [5.198, 7.495, 1.482], [5.855, 0.446, 5.461], [5.696, 8.64, 4.091]], "Sc": [[3.737, 8.525, 0.597], [6.658, 6.122, 6.93], [4.721, 8.135, 8.291], [5.893, 4.337, 4.37], [3.115, 3.732, 2.839]], "Y": [[5.045, 1.048, 7.572], [1.485, 7.18, 7.923], [8.975, 1.236, 4.142], [5.149, 1.807, 1.01], [0.28, 1.438, 0.923], [0.742, 7.771, 3.313], [9.834, 2.368, 7.989]]}}, "structure_relaxed_by_dft": {"cubic_cell_side_angstrom": 10.575, "positions_angstrom": {"Al": [[4.959, 6.117, 2.465], [6.791, 7.846, 0.55], [9.021, 8.096, 5.549], [9.739, 9.475, 9.39], [6.767, 9.979, 9.422], [5.947, 1.572, 4.159], [7.226, 7.536, 3.728], [4.177, 4.652, 7.393], [1.359, 1.857, 4.719], [7.535, 2.428, 9.944], [3.597, 6.704, 5.334], [5.748, 9.07, 5.866], [9.009, 5.51, 4.322], [7.327, 3.407, 6.53], [6.934, 4.977, 9.645], [9.432, 5.625, 7.121], [9.198, 6.606, 9.949], [1.515, 5.884, 0.682], [5.745, 9.679, 2.682], [7.645, 4.95, 1.687], [2.852, 2.399, 9.115], [0.919, 4.46, 9.246], [10.509, 10.437, 6.51], [2.062, 9.964, 8.775], [4.056, 4.847, 10.221], [2.628, 9.609, 5.725], [1.41, 4.572, 5.953], [0.927, 8.934, 0.842], [2.781, 0.278, 2.676], [8.718, 9.486, 1.492], [0.176, 4.08, 3.114], [7.924, 10.542, 6.864]], "N": [[6.243, 1.13, 9.668], [6.871, 3.664, 0.574], [4.246, 10.214, 1.806], [7.681, 6.26, 0.344], [9.036, 9.919, 5.466], [2.99, 8.412, 9.156], [8.165, 9.238, 10.332], [6.684, 5.806, 3.122], [0.114, 1.598, 5.978], [9.11, 7.287, 3.914], [0.728, 10.209, 10.109], [1.986, 7.503, 1.363], [5.25, 5.557, 8.88], [0.267, 4.536, 7.525], [1.382, 9.529, 7.067], [2.771, 5.658, 6.573], [6.533, 9.6, 7.608], [2.382, 5.394, 9.709], [8.251, 4.937, 5.901], [5.681, 4.312, 6.366]], "O": [[9.264, 0.428, 2.112], [4.075, 5.671, 3.949], [2.58, 1.94, 2.048], [10.442, 5.376, 10.419], [7.646, 3.618, 8.499], [9.224, 1.974, 10.095], [4.968, 7.291, 6.35], [4.859, 2.779, 3.438], [0.206, 2.329, 3.297], [1.32, 9.976, 2.284], [2.482, 0.424, 4.505], [1.4, 4.695, 2.052], [1.147, 2.697, 9.485], [9.078, 4.531, 2.759], [7.828, 1.732, 6.889], [3.925, 3.06, 10.304], [7.25, 8.699, 2.174], [7.282, 7.713, 5.694], [6.579, 0.678, 2.817], [0.245, 5.111, 4.586], [9.401, 10.515, 7.986], [10.013, 8.315, 1.546], [8.268, 6.134, 8.408], [10.331, 7.79, 9.292], [3.58, 3.0, 7.644], [5.624, 8.701, 10.022], [2.535, 8.061, 4.8], [10.116, 7.176, 6.583], [4.13, 9.645, 6.62], [3.206, 0.715, 8.862], [7.219, 2.74, 4.608], [4.162, 4.944, 1.448], [2.178, 3.417, 4.743], [5.189, 7.481, 1.47], [5.87, 0.437, 5.459], [5.692, 8.626, 4.092]], "Sc": [[3.738, 8.526, 0.599], [6.659, 6.124, 6.931], [4.723, 8.115, 8.29], [5.884, 4.334, 4.366], [3.108, 3.73, 2.835]], "Y": [[5.04, 1.05, 7.571], [1.479, 7.171, 7.92], [8.943, 1.236, 4.113], [5.17, 1.824, 1.004], [0.291, 1.435, 0.917], [0.743, 7.753, 3.319], [9.83, 2.366, 7.986]]}}, "run_times": ["melt and quench on the learned potential PET-MAD-S 1.6 (with VASP's single points, to correct its pressure), 6 runs (100 to 102 atoms): 2,816 to 7,094 s each on 4 vCPUs (AMD EPYC, Intel Xeon).", "r²SCAN+rVV10 relaxation in VASP, 6 runs (100 to 102 atoms): 302 to 825 s each on 16 vCPUs (AMD EPYC, Intel Xeon).", "r²SCAN response to a field in VASP, 4 runs (100 to 102 atoms): 666 to 1,658 s each on 16 vCPUs (AMD EPYC, Intel Xeon).", "r²SCAN+rVV10 force constants in VASP, 4 runs (100 to 102 atoms): 524 to 905 s each on 16 vCPUs (AMD EPYC, Intel Xeon).", "r²SCAN+rVV10 elastic constants in VASP, 6 runs (100 to 102 atoms): 597 to 1,675 s each on 16 vCPUs (AMD EPYC, Intel Xeon).", "HSE06 levels in VASP, 4 runs (100 to 102 atoms): 123 to 239 s each on 16 vCPUs (AMD EPYC, Intel Xeon).", "r²SCAN optical spectrum in VASP, 4 runs (100 to 102 atoms): 605 to 2,158 s each on 16 vCPUs (AMD EPYC, Intel Xeon)."]}